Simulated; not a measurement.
{"series": "Gases splitting across La–O in amorphous LaAlO₃", "what_changes": "the gas", "about": "These values are gathered from the members' own records, and the series may have further members that aren't given here. A pair of members is compared in the methods that have both. The methods disagree on it if two put it in opposite orders, each by more than any stated margin, and it's otherwise too close to tell if one is within that margin. Signs are counted likewise. A percentage is null where the mean size is within the margin. Agreement between methods doesn't show that they're right.", "quantities": [{"quantity": "the lowest top over the free gas, in eV", "methods_and_checks": ["Plane-wave PAW DFT in VASP 6.6.1, at Γ, in periodic amorphous cells with no surface, which a learned potential quenched or annealed and DFT relaxed. The learned potential PET-MAD searched the bonds, and r²SCAN+rVV10 repeated a few. The other methods are single points at its structures. A molecule H–Y splits across a bond M–X, to give M–Y and X–H. It reacts, with no second one to help it, and energies have no zero-point term. A top is a path's highest saddle, and its barrier counts from the lowest minimum found before it, inside the film. A lowest value is among the few bonds that DFT repeated, and a typical one is a mean over about three near the potential's median. Energies over the free gas include the strain of making room in a cell of fixed volume, which a surface would spare, and which can outweigh the bonds' own energies in a dense film or for a large molecule. At a metal, Y usually ends among several cations, of which M is only one and needn't be the nearest, so a film's different bonds can give much the same products. In a silicate X may have no second Si, so that the reaction there cuts no bridge between two Si. These reactions missed our thin check against measurements: the lowest energies of reaction were about 1.1 eV (530%) too low, the measured ones lay between our lowest and typical ones, and one of three orders was wrong. In small molecules all four functionals put such tops about 0.2 eV (15%) under CCSD(T)'s, so their agreement doesn't bound the error. A typical value is also unsure by about 0.2 eV (11 to 27%), from the choice of bonds. In films with a metal, a harder search moved values by up to 0.4 eV (about half their size), and a large molecule's typical ones by far more."], "members": [{"member": "H₂", "note": "M and X stay bonded.", "r²SCAN+rVV10": 0.28, "r²SCAN": 0.4, "rev-vdW-DF2": 0.36, "PBE0-D3(BJ)": 0.22}, {"member": "NH₃", "note": "M and X stay bonded.", "r²SCAN+rVV10": -0.47, "r²SCAN": -0.16, "rev-vdW-DF2": -0.26, "PBE0-D3(BJ)": -0.56}, {"member": "H₂O", "note": "Of the 5 bonds studied, the molecule falls apart from a start with the bond already open at 1 and falls apart with no barrier once it's put there at 1. The lowest start from which it falls apart lies about 0.8 eV under the free gas, in r²SCAN+rVV10. By the potential, the molecule splits at another bond first at 5 of 24 random bonds, so it may have easier ways to react. M and X stay bonded.", "r²SCAN+rVV10": -0.88, "r²SCAN": -0.64, "rev-vdW-DF2": -0.69, "PBE0-D3(BJ)": -0.88}, {"member": "CH₃OH", "note": "Of the 6 bonds studied, the molecule falls apart with no barrier once it's put there at 2 and splits at another bond first at 1. The lowest start with no barrier lies about 0.2 eV under the free gas, in r²SCAN+rVV10. By the potential, the molecule splits at another bond first at 7 of 24 random bonds, so it may have easier ways to react."}, {"member": "HF", "note": "Of the 6 bonds studied, the molecule falls apart with no barrier once it's put there at 6. The lowest start with no barrier lies about 0.9 eV under the free gas, in r²SCAN+rVV10. By the potential, the molecule splits at another bond first at 6 of 24 random bonds, so it may have easier ways to react."}, {"member": "HCl", "note": "Of the 6 bonds studied, the molecule falls apart with no barrier once it's put there at 3 and falls apart from a start with the bond already open at 3. By the potential, the molecule splits at another bond first at 4 of 24 random bonds, so it may have easier ways to react."}, {"member": "HBr", "note": "Of the 6 bonds studied, the molecule falls apart with no barrier once it's put there at 6. The lowest start with no barrier lies about 0.3 eV over the free gas, in r²SCAN+rVV10. By the potential, the molecule splits at another bond first at 4 of 24 random bonds, so it may have easier ways to react."}], "agreement": {"margin": 0.1, "all methods": {"on_each_member's_sign": {"agree": 3, "disagree": 0}, "on_each_pair's_order": {"agree": 3, "disagree": 0}}, "r²SCAN against r²SCAN+rVV10": {"on_each_member's_sign": {"agree": 3, "disagree": 0}, "on_each_pair's_order": {"agree": 3, "disagree": 0}, "mean_difference": 0.223, "mean_absolute_difference_as_percent_of_the_mean_size": 41.1, "mean_absolute_difference_in_changes_between_members_as_percent_of_their_mean_size": 16.4}, "rev-vdW-DF2 against r²SCAN+rVV10": {"on_each_member's_sign": {"agree": 3, "disagree": 0}, "on_each_pair's_order": {"agree": 3, "disagree": 0}, "mean_difference": 0.16, "mean_absolute_difference_as_percent_of_the_mean_size": 29.4, "mean_absolute_difference_in_changes_between_members_as_percent_of_their_mean_size": 11.2}, "PBE0-D3(BJ) against r²SCAN+rVV10": {"on_each_member's_sign": {"agree": 3, "disagree": 0}, "on_each_pair's_order": {"agree": 3, "disagree": 0}, "mean_difference": -0.05, "mean_absolute_difference_as_percent_of_the_mean_size": 9.2, "mean_absolute_difference_in_changes_between_members_as_percent_of_their_mean_size": 7.8}}}, {"quantity": "the barrier at the bond with the lowest top, in eV", "methods_and_checks": ["Plane-wave PAW DFT in VASP 6.6.1, at Γ, in periodic amorphous cells with no surface, which a learned potential quenched or annealed and DFT relaxed. The learned potential PET-MAD searched the bonds, and r²SCAN+rVV10 repeated a few. The other methods are single points at its structures. A molecule H–Y splits across a bond M–X, to give M–Y and X–H. It reacts, with no second one to help it, and energies have no zero-point term. A top is a path's highest saddle, and its barrier counts from the lowest minimum found before it, inside the film. A lowest value is among the few bonds that DFT repeated, and a typical one is a mean over about three near the potential's median. Energies over the free gas include the strain of making room in a cell of fixed volume, which a surface would spare, and which can outweigh the bonds' own energies in a dense film or for a large molecule. At a metal, Y usually ends among several cations, of which M is only one and needn't be the nearest, so a film's different bonds can give much the same products. In a silicate X may have no second Si, so that the reaction there cuts no bridge between two Si. These reactions missed our thin check against measurements: the lowest energies of reaction were about 1.1 eV (530%) too low, the measured ones lay between our lowest and typical ones, and one of three orders was wrong. In small molecules all four functionals put such tops about 0.2 eV (15%) under CCSD(T)'s, so their agreement doesn't bound the error. A typical value is also unsure by about 0.2 eV (11 to 27%), from the choice of bonds. In films with a metal, a harder search moved values by up to 0.4 eV (about half their size), and a large molecule's typical ones by far more."], "members": [{"member": "H₂", "note": "M and X stay bonded.", "r²SCAN+rVV10": 0.3, "r²SCAN": 0.3, "rev-vdW-DF2": 0.33, "PBE0-D3(BJ)": 0.29}, {"member": "NH₃", "note": "M and X stay bonded.", "r²SCAN+rVV10": 0.44, "r²SCAN": 0.44, "rev-vdW-DF2": 0.46, "PBE0-D3(BJ)": 0.45}, {"member": "H₂O", "note": "Of the 5 bonds studied, the molecule falls apart from a start with the bond already open at 1 and falls apart with no barrier once it's put there at 1. By the potential, the molecule splits at another bond first at 5 of 24 random bonds, so it may have easier ways to react. M and X stay bonded.", "r²SCAN+rVV10": 0.04, "r²SCAN": 0.04, "rev-vdW-DF2": 0.03, "PBE0-D3(BJ)": 0.04}, {"member": "CH₃OH", "note": "Of the 6 bonds studied, the molecule falls apart with no barrier once it's put there at 2 and splits at another bond first at 1. By the potential, the molecule splits at another bond first at 7 of 24 random bonds, so it may have easier ways to react."}, {"member": "HF", "note": "Of the 6 bonds studied, the molecule falls apart with no barrier once it's put there at 6. By the potential, the molecule splits at another bond first at 6 of 24 random bonds, so it may have easier ways to react."}, {"member": "HCl", "note": "Of the 6 bonds studied, the molecule falls apart with no barrier once it's put there at 3 and falls apart from a start with the bond already open at 3. By the potential, the molecule splits at another bond first at 4 of 24 random bonds, so it may have easier ways to react."}, {"member": "HBr", "note": "Of the 6 bonds studied, the molecule falls apart with no barrier once it's put there at 6. By the potential, the molecule splits at another bond first at 4 of 24 random bonds, so it may have easier ways to react."}], "agreement": {"margin": 0.1, "all methods": {"on_each_member's_sign": {"agree": 2, "disagree": 0, "too_close_to_tell": 1}, "on_each_pair's_order": {"agree": 3, "disagree": 0}}, "r²SCAN against r²SCAN+rVV10": {"on_each_member's_sign": {"agree": 2, "disagree": 0, "too_close_to_tell": 1}, "on_each_pair's_order": {"agree": 3, "disagree": 0}, "mean_difference": 0.0, "mean_absolute_difference_as_percent_of_the_mean_size": 0.0, "mean_absolute_difference_in_changes_between_members_as_percent_of_their_mean_size": 0.0}, "rev-vdW-DF2 against r²SCAN+rVV10": {"on_each_member's_sign": {"agree": 2, "disagree": 0, "too_close_to_tell": 1}, "on_each_pair's_order": {"agree": 3, "disagree": 0}, "mean_difference": 0.0133, "mean_absolute_difference_as_percent_of_the_mean_size": 7.7, "mean_absolute_difference_in_changes_between_members_as_percent_of_their_mean_size": 10.0}, "PBE0-D3(BJ) against r²SCAN+rVV10": {"on_each_member's_sign": {"agree": 2, "disagree": 0, "too_close_to_tell": 1}, "on_each_pair's_order": {"agree": 3, "disagree": 0}, "mean_difference": 0.0, "mean_absolute_difference_as_percent_of_the_mean_size": 2.6, "mean_absolute_difference_in_changes_between_members_as_percent_of_their_mean_size": 5.0}}}, {"quantity": "the lowest energy of reaction, in eV", "methods_and_checks": ["Plane-wave PAW DFT in VASP 6.6.1, at Γ, in periodic amorphous cells with no surface, which a learned potential quenched or annealed and DFT relaxed. The learned potential PET-MAD searched the bonds, and r²SCAN+rVV10 repeated a few. The other methods are single points at its structures. A molecule H–Y splits across a bond M–X, to give M–Y and X–H. It reacts, with no second one to help it, and energies have no zero-point term. A top is a path's highest saddle, and its barrier counts from the lowest minimum found before it, inside the film. A lowest value is among the few bonds that DFT repeated, and a typical one is a mean over about three near the potential's median. Energies over the free gas include the strain of making room in a cell of fixed volume, which a surface would spare, and which can outweigh the bonds' own energies in a dense film or for a large molecule. At a metal, Y usually ends among several cations, of which M is only one and needn't be the nearest, so a film's different bonds can give much the same products. In a silicate X may have no second Si, so that the reaction there cuts no bridge between two Si. These reactions missed our thin check against measurements: the lowest energies of reaction were about 1.1 eV (530%) too low, the measured ones lay between our lowest and typical ones, and one of three orders was wrong. In small molecules all four functionals put such tops about 0.2 eV (15%) under CCSD(T)'s, so their agreement doesn't bound the error. A typical value is also unsure by about 0.2 eV (11 to 27%), from the choice of bonds. In films with a metal, a harder search moved values by up to 0.4 eV (about half their size), and a large molecule's typical ones by far more."], "members": [{"member": "H₂", "note": "M and X stay bonded.", "r²SCAN+rVV10": -0.21, "r²SCAN": -0.09, "rev-vdW-DF2": -0.03, "PBE0-D3(BJ)": -0.43}, {"member": "NH₃", "note": "M and X stay bonded.", "r²SCAN+rVV10": -0.8, "r²SCAN": -0.48, "rev-vdW-DF2": -0.53, "PBE0-D3(BJ)": -0.88}, {"member": "H₂O", "note": "M and X stay bonded.", "r²SCAN+rVV10": -1.8, "r²SCAN": -1.56, "rev-vdW-DF2": -1.5, "PBE0-D3(BJ)": -1.89}, {"member": "CH₃OH", "note": "M and X stay bonded.", "r²SCAN+rVV10": -1.37, "r²SCAN": -0.86, "rev-vdW-DF2": -1.01, "PBE0-D3(BJ)": -1.38}, {"member": "HF", "note": "M and X stay bonded.", "r²SCAN+rVV10": -2.62, "r²SCAN": -2.44, "rev-vdW-DF2": -2.29, "PBE0-D3(BJ)": -2.56}, {"member": "HCl", "r²SCAN+rVV10": -1.58, "r²SCAN": -1.22, "rev-vdW-DF2": -1.36, "PBE0-D3(BJ)": -1.75}, {"member": "HBr", "note": "M and X stay bonded.", "r²SCAN+rVV10": -1.29, "r²SCAN": -0.87, "rev-vdW-DF2": -1.04, "PBE0-D3(BJ)": -1.62}], "agreement": {"margin": 0.1, "all methods": {"on_each_member's_sign": {"agree": 6, "disagree": 0, "too_close_to_tell": 1}, "on_each_pair's_order": {"agree": 20, "disagree": 0, "too_close_to_tell": 1}}, "r²SCAN against r²SCAN+rVV10": {"on_each_member's_sign": {"agree": 6, "disagree": 0, "too_close_to_tell": 1}, "on_each_pair's_order": {"agree": 20, "disagree": 0, "too_close_to_tell": 1}, "mean_difference": 0.307, "mean_absolute_difference_as_percent_of_the_mean_size": 22.2, "mean_absolute_difference_in_changes_between_members_as_percent_of_their_mean_size": 18.6}, "rev-vdW-DF2 against r²SCAN+rVV10": {"on_each_member's_sign": {"agree": 6, "disagree": 0, "too_close_to_tell": 1}, "on_each_pair's_order": {"agree": 20, "disagree": 0, "too_close_to_tell": 1}, "mean_difference": 0.273, "mean_absolute_difference_as_percent_of_the_mean_size": 19.8, "mean_absolute_difference_in_changes_between_members_as_percent_of_their_mean_size": 8.5}, "PBE0-D3(BJ) against r²SCAN+rVV10": {"on_each_member's_sign": {"agree": 7, "disagree": 0}, "on_each_pair's_order": {"agree": 20, "disagree": 0, "too_close_to_tell": 1}, "mean_difference": -0.12, "mean_absolute_difference_as_percent_of_the_mean_size": 9.9, "mean_absolute_difference_in_changes_between_members_as_percent_of_their_mean_size": 17.6}}}, {"quantity": "a typical top over the free gas, in eV", "methods_and_checks": ["Plane-wave PAW DFT in VASP 6.6.1, at Γ, in periodic amorphous cells with no surface, which a learned potential quenched or annealed and DFT relaxed. The learned potential PET-MAD searched the bonds, and r²SCAN+rVV10 repeated a few. The other methods are single points at its structures. A molecule H–Y splits across a bond M–X, to give M–Y and X–H. It reacts, with no second one to help it, and energies have no zero-point term. A top is a path's highest saddle, and its barrier counts from the lowest minimum found before it, inside the film. A lowest value is among the few bonds that DFT repeated, and a typical one is a mean over about three near the potential's median. Energies over the free gas include the strain of making room in a cell of fixed volume, which a surface would spare, and which can outweigh the bonds' own energies in a dense film or for a large molecule. At a metal, Y usually ends among several cations, of which M is only one and needn't be the nearest, so a film's different bonds can give much the same products. In a silicate X may have no second Si, so that the reaction there cuts no bridge between two Si. These reactions missed our thin check against measurements: the lowest energies of reaction were about 1.1 eV (530%) too low, the measured ones lay between our lowest and typical ones, and one of three orders was wrong. In small molecules all four functionals put such tops about 0.2 eV (15%) under CCSD(T)'s, so their agreement doesn't bound the error. A typical value is also unsure by about 0.2 eV (11 to 27%), from the choice of bonds. In films with a metal, a harder search moved values by up to 0.4 eV (about half their size), and a large molecule's typical ones by far more."], "members": [{"member": "H₂", "note": "It's over 3 bonds. M and X stay bonded at 2 of them. A doubt at one of them: With the gas taken from the path's start, the film relaxes to a form 0.69 eV over its first, so energies over the bare film may be too high by as much, and the barrier off by as much.", "r²SCAN+rVV10": 1.88, "r²SCAN": 2.02, "rev-vdW-DF2": 1.93, "PBE0-D3(BJ)": 1.79}, {"member": "NH₃", "note": "It's over 3 bonds. M and X stay bonded at 1 of them. A doubt at one of them: The path's own end is only 0.01 eV under its top, so the way on to the products' lowest form may pass higher. A doubt at one of them: The path's own end is only 0.20 eV under its top, so the way on to the products' lowest form may pass higher.", "r²SCAN+rVV10": 1.81, "r²SCAN": 2.14, "rev-vdW-DF2": 1.95, "PBE0-D3(BJ)": 1.82}, {"member": "H₂O", "note": "It's over 2 bonds. The potential found a path of this reaction's own at only 9 of 24 random bonds. Of the 3 typical bonds studied, the molecule falls apart from a start with the bond already open at 1. M and X stay bonded at 2 of them. A doubt at one of them: The path's own end is only 0.15 eV under its top, so the way on to the products' lowest form may pass higher.", "r²SCAN+rVV10": 0.12, "r²SCAN": 0.39, "rev-vdW-DF2": 0.32, "PBE0-D3(BJ)": 0.2}, {"member": "CH₃OH", "note": "It's over 3 bonds. The potential found a path of this reaction's own at only 15 of 24 random bonds. M and X stay bonded at 3 of them. A doubt at one of them: With the gas taken from the path's start, the film relaxes to a form 0.90 eV over its first, so energies over the bare film may be too high by as much, and the barrier off by as much. The path's own end is only 0.07 eV under its top, so the way on to the products' lowest form may pass higher.", "r²SCAN+rVV10": 2.23, "r²SCAN": 2.73, "rev-vdW-DF2": 2.37, "PBE0-D3(BJ)": 2.17}, {"member": "HF", "note": "Of the 3 typical bonds studied, the molecule falls apart with no barrier once it's put there at 3."}, {"member": "HCl", "note": "Of the 3 typical bonds studied, the molecule falls apart with no barrier once it's put there at 2 and falls apart from a start with the bond already open at 1."}, {"member": "HBr", "note": "Of the 3 typical bonds studied, the molecule falls apart with no barrier once it's put there at 3."}], "agreement": {"margin": 0.1, "all methods": {"on_each_member's_sign": {"agree": 4, "disagree": 0}, "on_each_pair's_order": {"agree": 5, "disagree": 0, "too_close_to_tell": 1}}, "r²SCAN against r²SCAN+rVV10": {"on_each_member's_sign": {"agree": 4, "disagree": 0}, "on_each_pair's_order": {"agree": 5, "disagree": 0, "too_close_to_tell": 1}, "mean_difference": 0.31, "mean_absolute_difference_as_percent_of_the_mean_size": 20.5, "mean_absolute_difference_in_changes_between_members_as_percent_of_their_mean_size": 17.8}, "rev-vdW-DF2 against r²SCAN+rVV10": {"on_each_member's_sign": {"agree": 4, "disagree": 0}, "on_each_pair's_order": {"agree": 5, "disagree": 0, "too_close_to_tell": 1}, "mean_difference": 0.133, "mean_absolute_difference_as_percent_of_the_mean_size": 8.8, "mean_absolute_difference_in_changes_between_members_as_percent_of_their_mean_size": 7.0}, "PBE0-D3(BJ) against r²SCAN+rVV10": {"on_each_member's_sign": {"agree": 4, "disagree": 0}, "on_each_pair's_order": {"agree": 5, "disagree": 0, "too_close_to_tell": 1}, "mean_difference": -0.015, "mean_absolute_difference_as_percent_of_the_mean_size": 4.0, "mean_absolute_difference_in_changes_between_members_as_percent_of_their_mean_size": 9.1}}}, {"quantity": "a typical energy of reaction, in eV", "methods_and_checks": ["Plane-wave PAW DFT in VASP 6.6.1, at Γ, in periodic amorphous cells with no surface, which a learned potential quenched or annealed and DFT relaxed. The learned potential PET-MAD searched the bonds, and r²SCAN+rVV10 repeated a few. The other methods are single points at its structures. A molecule H–Y splits across a bond M–X, to give M–Y and X–H. It reacts, with no second one to help it, and energies have no zero-point term. A top is a path's highest saddle, and its barrier counts from the lowest minimum found before it, inside the film. A lowest value is among the few bonds that DFT repeated, and a typical one is a mean over about three near the potential's median. Energies over the free gas include the strain of making room in a cell of fixed volume, which a surface would spare, and which can outweigh the bonds' own energies in a dense film or for a large molecule. At a metal, Y usually ends among several cations, of which M is only one and needn't be the nearest, so a film's different bonds can give much the same products. In a silicate X may have no second Si, so that the reaction there cuts no bridge between two Si. These reactions missed our thin check against measurements: the lowest energies of reaction were about 1.1 eV (530%) too low, the measured ones lay between our lowest and typical ones, and one of three orders was wrong. In small molecules all four functionals put such tops about 0.2 eV (15%) under CCSD(T)'s, so their agreement doesn't bound the error. A typical value is also unsure by about 0.2 eV (11 to 27%), from the choice of bonds. In films with a metal, a harder search moved values by up to 0.4 eV (about half their size), and a large molecule's typical ones by far more."], "members": [{"member": "H₂", "note": "It's over 3 bonds. M and X stay bonded at 2 of them. A doubt at one of them: With the gas taken from the path's start, the film relaxes to a form 0.69 eV over its first, so energies over the bare film may be too high by as much, and the barrier off by as much.", "r²SCAN+rVV10": 1.48, "r²SCAN": 1.62, "rev-vdW-DF2": 1.53, "PBE0-D3(BJ)": 1.38}, {"member": "NH₃", "note": "It's over 3 bonds. M and X stay bonded at 1 of them.", "r²SCAN+rVV10": 1.38, "r²SCAN": 1.71, "rev-vdW-DF2": 1.53, "PBE0-D3(BJ)": 1.37}, {"member": "H₂O", "note": "It's over 3 bonds. The potential found a path of this reaction's own at only 9 of 24 random bonds. M and X stay bonded at 2 of them. A doubt at one of them: With the gas taken from the path's start, the film relaxes to a form 0.37 eV over its first, so energies over the bare film may be too high by as much.", "r²SCAN+rVV10": -0.38, "r²SCAN": -0.12, "rev-vdW-DF2": -0.21, "PBE0-D3(BJ)": -0.3}, {"member": "CH₃OH", "note": "It's over 3 bonds. The potential found a path of this reaction's own at only 15 of 24 random bonds. M and X stay bonded at 3 of them. A doubt at one of them: With the gas taken from the path's start, the film relaxes to a form 0.90 eV over its first, so energies over the bare film may be too high by as much, and the barrier off by as much.", "r²SCAN+rVV10": 1.56, "r²SCAN": 2.07, "rev-vdW-DF2": 1.71, "PBE0-D3(BJ)": 1.54}, {"member": "HF", "note": "It's over 3 bonds. The potential found a path of this reaction's own at only 15 of 24 random bonds.", "r²SCAN+rVV10": -1.02, "r²SCAN": -0.83, "rev-vdW-DF2": -0.79, "PBE0-D3(BJ)": -0.86}, {"member": "HCl", "note": "It's over 3 bonds. M and X stay bonded at 2 of them. A doubt at one of them: With the gas taken from the path's start, the film relaxes to a form 0.41 eV over its first, so energies over the bare film may be too high by as much. A doubt at one of them: With the gas taken from the path's start, the film relaxes to a form 0.37 eV over its first, so energies over the bare film may be too high by as much. A doubt at one of them: With the gas taken from the path's start, the film relaxes to a form 2.26 eV over its first, so energies over the bare film may be too high by as much.", "r²SCAN+rVV10": -0.07, "r²SCAN": 0.3, "rev-vdW-DF2": 0.02, "PBE0-D3(BJ)": -0.16}, {"member": "HBr", "note": "It's over 3 bonds. M and X stay bonded at 2 of them. A doubt at one of them: With the gas taken from the path's start, the film relaxes to a form 0.68 eV over its first, so energies over the bare film may be too high by as much. A doubt at one of them: With the gas taken from the path's start, the film relaxes to a form 0.64 eV over its first, so energies over the bare film may be too high by as much. A doubt at one of them: With the gas taken from the path's start, the film relaxes to a form 0.49 eV over its first, so energies over the bare film may be too high by as much.", "r²SCAN+rVV10": 0.49, "r²SCAN": 0.91, "rev-vdW-DF2": 0.68, "PBE0-D3(BJ)": 0.25}], "agreement": {"margin": 0.1, "all methods": {"on_each_member's_sign": {"agree": 6, "disagree": 1}, "on_each_pair's_order": {"agree": 19, "disagree": 0, "too_close_to_tell": 2}}, "r²SCAN against r²SCAN+rVV10": {"on_each_member's_sign": {"agree": 6, "disagree": 0, "too_close_to_tell": 1}, "on_each_pair's_order": {"agree": 19, "disagree": 0, "too_close_to_tell": 2}, "mean_difference": 0.317, "mean_absolute_difference_as_percent_of_the_mean_size": 34.8, "mean_absolute_difference_in_changes_between_members_as_percent_of_their_mean_size": 13.0}, "rev-vdW-DF2 against r²SCAN+rVV10": {"on_each_member's_sign": {"agree": 6, "disagree": 0, "too_close_to_tell": 1}, "on_each_pair's_order": {"agree": 19, "disagree": 0, "too_close_to_tell": 2}, "mean_difference": 0.147, "mean_absolute_difference_as_percent_of_the_mean_size": 16.1, "mean_absolute_difference_in_changes_between_members_as_percent_of_their_mean_size": 5.9}, "PBE0-D3(BJ) against r²SCAN+rVV10": {"on_each_member's_sign": {"agree": 6, "disagree": 0, "too_close_to_tell": 1}, "on_each_pair's_order": {"agree": 19, "disagree": 0, "too_close_to_tell": 2}, "mean_difference": -0.0314, "mean_absolute_difference_as_percent_of_the_mean_size": 11.0, "mean_absolute_difference_in_changes_between_members_as_percent_of_their_mean_size": 12.7}}}]}